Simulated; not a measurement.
{"formula": "KGdMnS3", "space_group": "Cmcm", "property": "Bader charges", "method": {"name": "r²SCAN+rVV10, with Bader's analysis of the density", "program": "our DFT code", "known_error": "In our tests on over 100 crystals, our DFT code's and VASP's mean charges of an element differed by 0.01 e in the median, and by about 0.3 e at most, in perchlorates, where our DFT code's match a calculation with all the electrons."}, "notes": ["A Bader charge is not an oxidation state: in a salt it's usually smaller, and in an alloy it also counts how the atoms share the space.", "Our own script averages the atoms' charges, and gives any maximum of the density on a bond between two like atoms of a non-metal or metalloid to those atoms.", "The remaining notes are on the crystal's structure and ground state.", "Without a U, the gap in r²SCAN+rVV10 of a compound with moments on an open d shell can be several times too narrow.", "r²SCAN+rVV10 can choose the wrong magnetic order, or give one to a crystal that really has none."], "structure": {"cell": {"a": 4.034, "b": 13.836, "c": 10.714}, "sites": [["K", "4c", 0, 0.2575, 0.25], ["Gd", "4a", 0, 0, 0], ["Mn", "4c", 0, 0.5366, 0.25], ["S", "4c", 0, 0.9391, 0.25], ["S", "8f", 0, 0.3728, 0.5655]], "relaxed_in": "r²SCAN+rVV10", "starting_structure": "a calculated one from the Open Quantum Materials Database"}, "values": {"mean_charges_e": {"K": 0.84, "Gd": 1.91, "Mn": 1.11, "S": -1.28}, "mean_basin_volumes_Å3": {"K": 21.5, "Gd": 16.5, "Mn": 13.0, "S": 32.8}}, "ground_state": {"method": "r²SCAN+rVV10", "program": "our DFT code", "energy_above_hull_meV_per_atom": 36, "magnetic_order": "antiferromagnetic"}, "run_times": {"this_property": ["Our DFT code, r²SCAN+rVV10 single point with Bader charges (24 atoms, 72 k-points, spin-polarised): 3.3 min on 16 vCPUs (Intel Xeon)."]}}